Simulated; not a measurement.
{"property": "capture of carriers at a defect's level", "host": "monoclinic HfO₂", "formula": "HfO2", "space_group": "P2_1/c", "defect": "Sr on a site of Hf next to an interstitial H", "symbol": "Sr_Hf–H_i", "level": "(+2/+1)", "method": "Every value is calculated by DFT, and not measured, in our plane-wave PAW DFT code. Each is under its method's name: the screened hybrid HSE06; DD-r²SCAN, which is r²SCAN with a share of 1/ε∞ = 0.22 of unscreened exact exchange; the middle-range hybrid HISS; or plain r²SCAN, whose gap is too narrow. The cell has 144 sites, on r²SCAN's lattice, with one mean-value k-point and smooth cutoffs centred on 510 eV (HSE06 and HISS) and 540 eV (DD-r²SCAN and r²SCAN). Each charge's start came from a search of many sites, shapes and spins in r²SCAN and HSE06, on an earlier build, or from further HSE06 relaxations that bettered it. HSE06 relaxed those starts. To find two states that a downhill path joins, one charge's structure is then given the other charge and relaxed. Each method relaxed both states at those spins, and followed each along the line through the minima, with closed shells kept unpolarised. Lower electronic states were searched for at both minima's structures, and not at the other points. The points take a looser SCF tolerance than the default, which moved a test's energy by under 0.2 meV. Where the carrier leaves its orbital on the defect, the difference of the two curves is extended as a straight line. Levels have Kumagai and Oba's correction (Phys. Rev. B 89, 195205), and count from that method's own band edges. The ions beyond the cell are added, as a second vibration that a point charge displaces, to the relaxation energies, Huang–Rhys factors, light, barriers and cross-sections. Cross-sections follow Alkauskas, Yan and Van de Walle (Phys. Rev. B 90, 075202), on each method's anharmonic curves. All take HSE06's electron–phonon coupling with the bands within 26 meV of the edge, uncorrected for the cell's charge, and a point charge's Sommerfeld factor at HSE06's harmonic mean mass. That analysis is by our own code. There is no spin–orbit coupling, dispersion term, vibrational entropy or narrowing of the gap by vibrations.", "lab_check": {"result": "This kind missed most of the marks that were set before it was compared with measurements. Only its levels passed. The figures are HSE06's, mostly for Si, Ge and GaN, and no gate oxide or silicon nitride was checked.", "levels": "Passed in HSE06 and DD-r²SCAN, and missed in the other two. 55 of 57 were found, and missed by 0.13 eV on average (10% of the gap), and by up to 0.67. DD-r²SCAN's missed by 0.13, HISS's by 0.18 and r²SCAN's by 0.28. Differences within a host missed by 0.14 eV, which is 90% of their mean size, though those over 0.2 eV had the right sign in 93% of pairs. The only three in oxides (Ga₂O₃ and ZnO) were all about 0.4 eV too shallow (34 to 71% of their depth). HSE06's gaps of GaN and AlN are 8% too narrow, and the other hybrids' 5 to 16% too wide. Oxides' gaps may be further off.", "relaxation_energies": "Missed. 20 were too large by 0.17 eV on average (53% of the measured mean), as an offset and not a factor, and the other hybrids' were larger still. In GaN about 0.07 eV of that comes from how the measured ones are defined. Changes within a host were good to 28%, and those over 0.1 eV had the right sign in 96% of pairs. Ten phonon energies were 37% too low, largely as they leave out the ions beyond the cell.", "light": "Missed. All 16 energies were too low, by 0.45 eV on average (17%; DD-r²SCAN's missed by 12% and HISS's by 11%) and by up to 1.3 in ZnO, though changes over 0.2 eV within a host all had the right sign. Ten widths in GaN were within 11% on average, but their order was unreliable.", "cross_sections": "Missed badly. 30 of 44 got a value. The 16 that release under three times their relaxation energy were off by a median factor of 10, and by up to 10⁵. The other 14 were off by a median factor of about 6,000, and by up to 10¹⁰ or more, nearly all too low, as were all 7 at attractive centres.", "barriers": "Missed. The cross-sections' own had a value for only 11, which missed by 0.02 eV on average, or as much as their size. Of the 16 classical barriers on the curves, 8 were under 0.1 eV, and the rest were 0.12 to 2.3 eV. So a high barrier or a small cross-section here doesn't show that the real capture is slow."}, "known_error": "A random sample, of 69 levels of 25 defects, was repeated in HSE06 in a cell about twice as large, at one k-point. In gaps over 2 eV the levels moved by 0.3% of the gap on average, the relaxation energies by 1.5% of their mean and the barriers by 5% of theirs. In narrower gaps those were 1.3%, 7% and 27%, the last mostly in a few cases. Cross-sections typically moved under twofold, but at worst by over 10⁵ (in Ge). By the later, fuller set of those repeats, about one in nine distances between the minima, and one in seven Huang–Rhys factors, moved by 10% or more. Searching 26 crossings in all coordinates changed their barriers by about 20% of their mean, and lowered 5 by over 0.1 eV. In a small cell, VASP's HSE06 repeated 172 sums of the two relaxation energies to 0.3% of their mean in the wider gaps, and to 0.5% in the narrower. In one more it ended in another electronic state, and was 55% higher. A barrier that rests on an extended curve is rough. Searching 61 defects again, with three times the random moves, found a lower state at 7 of their 183 stable charges (4%).", "definitions": "Q is the mass-weighted distance along the straight line from the higher charge's minimum (x = 0) to the lower's (x = 1). A charge's relaxation energy is its energy at the other's structure above its own minimum. Its phonon energy is from the cell's curvature along Q about that minimum, and its Huang–Rhys factor counts the phonons in its relaxation. A barrier on the curves is the least classical energy at which the two states meet, with the carrier at its band's edge. Tunnelling or a crossing off the line can make a real activation energy far lower, and a repulsive centre's field adds to it. Marcus's is (released − λ)²/4λ, for the mean relaxation energy λ, where the two are within twofold. A capture is inverted if it releases more than the final charge's relaxation energy. Light's energies are vertical ones, between the level and that band's edge. They're given where they lie in the gap and both charges keep the carrier on the defect, and don't show that it glows. A width is at half height, for a Gaussian. It takes one vibration along the line for all those in the cell, and so is narrower than they would give wherever soft and stiff ones both take part. A cross-section is for direct capture by many phonons alone, into one final structure, and is the coefficient over √(3kT/m), with the density-of-states mass. It leaves out capture through excited or hydrogen-like states, other vibrations, Auger capture and light, so a real one can be far larger. The carrier is taken to be in its band, though many oxides trap holes by themselves. A host's atom between the sites, with an empty site beside it, has sometimes just swung aside by about 1 Å, with its bonds whole. A small v is a vacancy.", "notes_with_values_in_HSE06_unless_they_name_another_method": ["In this host HSE06 traps a hole with no defect, about 0.11 eV from its band's edge. So a defect binds one only by as much as its level is deeper than that.", "Some of these results are doubtful; see the notes after them."], "band_gap_eV": {"HSE06": 5.72, "DD-r²SCAN": 6.58, "HISS": 6.58, "r²SCAN": 4.59}, "level_above_valence_band_eV": {"HSE06": 0.38, "DD-r²SCAN": 0.86, "HISS": 0.88}, "distance_between_the_minima_u½Å": {"HSE06": 3.47, "DD-r²SCAN": 3.51, "HISS": 3.62}, "longest_move_of_an_atom_Å": {"HSE06": 0.19, "DD-r²SCAN": 0.17, "HISS": 0.16}, "part_of_each_relaxation_energy_from_ions_beyond_the_cell_eV": 0.28, "states": [{"charge": 2, "net_spin_μB": 1, "structure_in_HSE06": "One O lies between the sites, with 1 O at 1.45 Å, 2 Hf at 2.09 to 2.78 Å and 1 Sr at 2.56 Å. One Sr lies on a 7-fold site of Hf, with 7 O at 2.33 to 2.56 Å and 1 H at 2.57 Å. One H lies between the sites, with 1 O at 0.97 Å. A 3-fold site of O is empty, 1.53 Å from the O, 1.94 Å from the Sr and 2.53 Å from the H.", "relaxation_is_a_rough_one_from_an_extended_curve_in": "HSE06, DD-r²SCAN and HISS", "relaxation_energy_eV": {"HSE06": 1.15, "DD-r²SCAN": 1.28, "HISS": 1.37}, "phonon_energy_meV": {"HSE06": 25, "DD-r²SCAN": 26, "HISS": 27}, "Huang_Rhys_factor": {"HSE06": 39.0, "DD-r²SCAN": 42.0, "HISS": 44.0}}, {"charge": 1, "net_spin_μB": 0, "structure_in_HSE06": "One O lies between the sites, with 1 O at 1.45 Å, 2 Hf at 2.08 to 2.78 Å and 1 Sr at 2.58 Å. One Sr lies on a 7-fold site of Hf, with 7 O at 2.30 to 2.58 Å and 1 H at 2.57 Å. One H lies between the sites, with 1 O at 0.97 Å. A 3-fold site of O is empty, 1.51 Å from the O, 1.92 Å from the Sr and 2.55 Å from the H.", "relaxation_energy_eV": {"HSE06": 1.41, "DD-r²SCAN": 1.43, "HISS": 1.5}, "phonon_energy_meV": {"HSE06": 29, "DD-r²SCAN": 29, "HISS": 29}, "Huang_Rhys_factor": {"HSE06": 42.0, "DD-r²SCAN": 43.0, "HISS": 45.0}}], "electron_capture": {"reaction": "Sr_Hf–H_i(+2) + e⁻ → Sr_Hf–H_i(+1)", "centre": "attractive", "energy_released_eV": {"HSE06": 5.34, "DD-r²SCAN": 5.72, "HISS": 5.7}, "barrier_on_the_curves_eV": {"DD-r²SCAN": "over 2.5", "HISS": "over 2.5"}, "Marcus's_barrier_eV": {"HSE06": "over 2.5", "DD-r²SCAN": "over 2.5", "HISS": "over 2.5"}, "emitted_light_eV": {"HSE06": 3.94, "DD-r²SCAN": 4.29, "HISS": 4.2}, "its_width_at_0_K_eV": {"HSE06": 0.56, "DD-r²SCAN": 0.56, "HISS": 0.56}, "doubts_on_the_cross_section": "In HSE06 the capture releases over three times its relaxation energy, where one vibration gives far too little, and other routes usually take over. An attractive centre often captures much faster through its hydrogen-like states.", "direct_multiphonon_cross_section_at_300_K_cm²": {"HSE06": "under 1e-24", "DD-r²SCAN": "under 1e-24", "HISS": "under 1e-24"}, "in_HSE06": {"coupling_eV_per_u½Å": 0.012, "coupling_taken_at": "Sr_Hf–H_i(+2)", "Sommerfeld_factor_at_300_K": 21.0}}, "hole_capture": {"reaction": "Sr_Hf–H_i(+1) + h⁺ → Sr_Hf–H_i(+2)", "centre": "repulsive", "energy_released_eV": {"HSE06": 0.38, "DD-r²SCAN": 0.86, "HISS": 0.88}, "barrier_rests_on_an_extended_curve_in": "HSE06, DD-r²SCAN and HISS", "barrier_on_the_curves_eV": {"DD-r²SCAN": 0.04, "HISS": 0.05}, "Marcus's_barrier_eV": {"HSE06": 0.16, "DD-r²SCAN": 0.04, "HISS": 0.05}, "absorbed_light_that_frees_the_carrier_eV": {"HSE06": 1.78, "DD-r²SCAN": 2.29, "HISS": 2.38}, "direct_multiphonon_cross_section_at_300_K_cm²": {"HSE06": 1.1e-18, "DD-r²SCAN": 6.1e-17, "HISS": 4.1e-17}, "its_range_among_the_hybrids_in_decades": 1.7, "in_HSE06": {"coupling_eV_per_u½Å": 0.064, "coupling_taken_at": "Sr_Hf–H_i(+2)", "Sommerfeld_factor_at_300_K": 0.0014, "coefficient_at_300_K_cm³_per_s": 7.3e-12, "cross_section_cm²": {"150 K": 1.2e-20, "450 K": 9e-18}, "its_activation_energy_near_300_K_eV": 0.15}}, "agreement_between_methods": {"the_level_lies": {"in the gap's lower half": "HSE06, DD-r²SCAN and HISS"}, "the_lower_barrier_on_the_curves_is": {"the hole's": "HSE06, DD-r²SCAN and HISS"}, "the_electron's_capture_is": {"inverted": "HSE06, DD-r²SCAN and HISS"}, "the_hole's_capture_is": {"not inverted": "HSE06, DD-r²SCAN and HISS"}, "range_of_λ_among_the_hybrids_as_percent_of_its_mean": 11}, "atoms_in_HSE06": {"orbital_that_takes_the_carrier": "By Löwdin's projections at x = 0.5 and one k-point, which can make like atoms differ, it has 58% on O12 (mostly p) and 14% on O9 (mostly p), and 20% on the half of the atoms that is furthest from the defect.", "bonds_and_near_distances_that_change_most_Å_from_+2_to_+1": ["O9–O12 2.24 → 2.40", "Hf4–O12 2.323 → 2.168", "O12–Hf6 2.152 → 2.008", "Hf5–O11 2.169 → 2.304", "O10–Sr1 3.259 → 3.366", "Hf5–O12 2.152 → 2.063", "O9–Sr1 2.374 → 2.295"], "columns": "atom | place at x = 0, in Å from the defect's middle | move to x = 1, in Å | moments at x = 0 and 1, in μB | Bader charges likewise", "nearest_atoms": ["O1 | -0.04 -1.74 0.55 | 0.03 0.00 0.01 | 0.00 0.00 | -0.69 -0.68", "Sr1 | -1.19 0.51 0.17 | 0.02 0.03 0.04 | 0.01 0.00 | 1.61 1.60", "H1 | 0.70 1.56 -1.20 | -0.02 0.00 -0.04 | 0.00 0.00 | 0.58 0.58", "O2 | 0.22 2.18 -0.63 | 0.00 0.00 -0.01 | 0.00 0.00 | -1.31 -1.32", "O3 | -0.06 -2.82 -0.41 | 0.01 0.00 0.01 | 0.00 0.00 | -0.79 -0.79", "O4 | 0.45 1.46 -3.14 | -0.01 -0.02 0.01 | 0.00 0.00 | -1.37 -1.37", "Hf1 | 1.87 -1.91 -0.29 | 0.02 0.00 -0.01 | 0.00 0.00 | 2.73 2.72", "O5 | 2.78 1.80 -1.43 | 0.00 -0.01 -0.01 | 0.00 0.00 | -1.41 -1.42", "O6 | 2.59 -0.71 1.30 | 0.01 0.00 0.00 | 0.00 0.00 | -1.42 -1.42", "Hf2 | 1.32 0.44 2.55 | 0.01 0.00 0.01 | 0.00 0.00 | 2.73 2.72", "O7 | -0.33 1.44 2.17 | 0.01 0.01 0.04 | 0.00 0.00 | -1.35 -1.35", "O8 | -2.50 -0.96 1.50 | 0.00 0.01 -0.01 | 0.00 0.00 | -1.38 -1.38", "O9 | -2.19 -0.94 -1.43 | 0.18 0.03 0.06 | 0.17 0.00 | -1.29 -1.39", "Hf3 | -0.76 2.99 -2.47 | -0.04 -0.03 0.00 | 0.00 0.00 | 2.78 2.77", "O10 | 0.83 -0.98 -1.91 | 0.06 -0.04 -0.04 | 0.00 0.00 | -1.39 -1.39", "Hf4 | -3.52 -1.92 -0.13 | 0.02 0.04 -0.11 | 0.00 0.00 | 2.77 2.77", "Hf5 | -2.94 0.43 -2.90 | -0.06 -0.12 0.07 | 0.00 0.00 | 2.77 2.77", "O11 | -1.86 1.89 -4.09 | -0.01 -0.01 0.01 | 0.00 0.00 | -1.40 -1.40", "O12 | -4.32 -1.02 -2.11 | 0.04 -0.12 0.00 | 0.70 0.00 | -0.89 -1.35", "O13 | -4.70 1.41 -3.12 | 0.00 0.01 0.00 | 0.02 0.00 | -1.34 -1.35", "O14 | -4.66 -3.69 -3.16 | -0.02 -0.05 0.00 | 0.01 0.00 | -1.35 -1.36", "Hf6 | -5.99 -2.34 -2.44 | 0.08 0.06 0.02 | 0.01 0.00 | 2.76 2.77"]}, "curves_in_HSE06": {"columns": "x | Q in u½Å | the cell's energy in eV above its own minimum, of Sr_Hf–H_i(+2) | of Sr_Hf–H_i(+1). Brackets mark a point that the curve leaves out, as one charge's electrons are changing their state there or before it, and a dash one that wasn't obtained.", "points": ["-1.67 | -5.79 | 2.603 | 7.308", "-1.23 | -4.27 | 1.403 | 5.240", "-0.81 | -2.82 | 0.605 | 3.539", "-0.41 | -1.42 | 0.150 | 2.178", "0.00 | 0.00 | 0.000 | 1.122", "0.25 | 0.87 | 0.054 | 0.640", "0.50 | 1.73 | 0.205 | 0.289", "0.75 | 2.60 | (0.413) | 0.073", "1.00 | 3.47 | (0.538) | 0.000", "1.35 | 4.67 | (0.697) | 0.147", "1.70 | 5.89 | (1.140) | 0.609", "2.05 | 7.11 | (1.916) | 1.410", "2.41 | 8.36 | – | 2.611"]}, "host_crystal": {"primitive_cell_Å": ["5.1136 0.0000 -0.0068", "0.0000 5.1816 0.0000", "-0.8647 0.0000 5.2237"], "supercell_matrix": [[-1, 2, -1], [1, 2, 1], [2, -1, -1]], "nearest_image_Å": 12.4, "means_over_directions_in_r²SCAN": {"optical_permittivity": 4.55, "static_permittivity": 17.6, "mean_longitudinal_optical_phonon_meV": 83}, "masses_of_one_band_and_valley_in_HSE06": {"electron": {"density_of_states": 1.6, "harmonic_mean": 1.3}, "hole": {"density_of_states": 3.1, "harmonic_mean": 2.7}}}, "notes_on_the_results": {"notes_with_values_in_HSE06_unless_they_name_another_method": ["This Sr_Hf–H_i(+1) lies 0.07 eV above the lowest that was found at that charge, and so is metastable. The level between the two charges' lowest states is at 0.31 eV from the valence band's edge.", "In r²SCAN a carrier spread over the cell on relaxing, so there are no values.", "With no defect, this host traps two holes in HSE06 as an O–O bond, and this level is little deeper than that, if at all. "]}, "run_times": ["HSE06 relaxation and search for lower electronic states in our DFT code, 3 runs (145 atoms): 31 to 39 s each on one H200.", "HSE06 in our DFT code: both charges' relaxations, the points of both curves, and the searches for lower electronic states (145 atoms): 232 s on one H200.", "HSE06 relaxation of the perfect supercell, and band edges in the primitive cell, in our DFT code (144 atoms): 19 s on one H200.", "HSE06 electron–phonon couplings with the band edges in our DFT code (145 atoms): 117 s on one H200.", "DD-r²SCAN in our DFT code: both charges' relaxations, the points of both curves, and the searches for lower electronic states (145 atoms): 301 s on one H200.", "DD-r²SCAN relaxation of the perfect supercell, and band edges in the primitive cell, in our DFT code (144 atoms): 17 s on one H200.", "HISS in our DFT code: both charges' relaxations, the points of both curves, and the searches for lower electronic states (145 atoms): 298 s on one H200.", "HISS relaxation of the perfect supercell, and band edges in the primitive cell, in our DFT code (144 atoms): 49 s on one H200.", "r²SCAN in our DFT code: both charges' relaxations, the points of both curves, and the searches for lower electronic states (145 atoms): 668 s on 32 vCPUs (AMD EPYC).", "r²SCAN relaxation of the perfect supercell, and band edges in the primitive cell, in our DFT code (144 atoms): 20 s on 32 vCPUs (AMD EPYC)."]}